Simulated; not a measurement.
{"material": "CuZn(110) on ZrO₂(001) (baddeleyite structure)", "family": "metal films on oxides and halides", "design": {"metal": "CuZn(110)", "substrate": "ZrO2(001)"}, "interface": "CuZn(110) on ZrO₂(001) (baddeleyite structure)", "metal_structure": "caesium chloride", "model": "A clean film on a clean face, at 0 K. It is strained to a common cell with at least six of its atoms to a layer, and never to a smaller one or a multiple of that, even where the two lattices match, so it usually meets the face at many different sites. The work of adhesion is the work to part them, or twice the metal's surface energy if that is less. The contact angle follows from it by the Young–Dupré equation.", "method": "r²SCAN+rVV10 with PAW at 450 eV, in the DFT code. The learned potential PET-MAD searched for the face's reconstruction and the film's placing, and DFT relaxed the lowest that it found, with the ceramic's lower half held and the film's outer layers rigid. There is no dipole correction. Each material's crystal and surface energy, and an insulator's band edges, were calculated once beforehand, and aren't among this design's timed runs.", "check_against_measurements": {"summary": "The work of adhesion was compared with published wetting, mostly read at second hand (Harding 1970, Ogino 1973, Li 1992, Gladkikh 2015, and others). Nearly all is of liquid drops, whose works were divided by 0.78, the median ratio of the liquids' measured tensions to the calculated surface energies. On 46 pairs, changes were 0.73 J/m² off, against 0.84 for predicting none, but changes of substrate alone were no better than predicting none, and Fe, Co and Ni on silica came out about 1 J/m² too low. So the least change is supported only for a change of metal. A single contact angle, fitted to all pairs, does better, at 0.60. Pairs that reacted in the laboratory were left out, though some are allowed here, such as Ti on MgO. The angle was not scored, and the height and the barrier are unchecked. Three pairs that were found later, on Y₂O₃ and BaTiO₃, were missed by 0.4 to 0.6 J/m², and leave those figures nearly as they are. Only 16 of the listed crystals were compared, so the rest are unchecked, as are films of Sb, Bi and compounds.", "properties": {"work of adhesion": {"bar": "missed, with an error in a change of 0.73 J/m² where at most 0.45 was allowed, and 73% of signs right where 80% were needed", "least_change_taken_as_resolved": "0.8 J/m²"}}, "failed": {"a work of adhesion's change between two substrates": "an error in a change of 0.68 J/m², against a bar of 0.45 and 0.60 for predicting no change"}}, "warnings": ["The film is perfectly ordered, and none of its elements is let gather at a face. Its contact angle is only formal."], "work_of_adhesion_J_per_m2": 0.89, "work_to_part_J_per_m2": 0.89, "work_to_part_before_sides_relax_J_per_m2": 1.14, "work_to_part_by_PET_MAD_J_per_m2": 0.66, "given_back_as_sides_relax_J_per_m2": {"film": 0.11, "ceramic": 0.14}, "contact_angle_degrees": 117, "metal_surface_energy_J_per_m2": 1.61, "ceramic_surface_energy_mean_of_both_faces_J_per_m2": 1.85, "first_layer_above_highest_ceramic_atom_angstrom": 1.84, "first_layer_to_nearest_ceramic_atom": {"Cu–O": {"least_angstrom": 1.98, "mean_angstrom": 2.73, "film_atoms": 9, "film_atoms_near_the_least": 2, "near_means_within_angstrom": 0.35}, "Cu–Zr": {"least_angstrom": 2.95, "mean_angstrom": 3.26, "film_atoms": 9, "film_atoms_near_the_least": 4, "near_means_within_angstrom": 0.35}, "Zn–O": {"least_angstrom": 1.98, "mean_angstrom": 2.33, "film_atoms": 9, "film_atoms_near_the_least": 7, "near_means_within_angstrom": 0.35}, "Zn–Zr": {"least_angstrom": 2.98, "mean_angstrom": 3.21, "film_atoms": 9, "film_atoms_near_the_least": 7, "near_means_within_angstrom": 0.35}}, "in_the_top_angstrom_of_a_cell_of_the_bare_face": "2 O and 1 Zr", "area_angstrom2": 107.4, "film_principal_strains": [0.0192, -0.02], "angle_as_laid_between_film_shortest_in_plane_bond_and_face_shortest_repeat_degrees": 0.0, "k_mesh": [5, 1, 1], "electron_barrier_with_HSE06_edges_eV": 1.19, "ceramic_HSE06_gap_on_its_mesh_eV": 5.23, "barrier_range_over_the_middle_atoms_eV": 0.5, "barrier_definition": "The bulk's HSE06 conduction edge, lined up on the electrostatic potential at the slab's middle atoms, less the slab's r²SCAN+rVV10 Fermi level. The range is the span of those atoms' line-ups. That span is between single sites of a thin, relaxed slab, and isn't the mean's error. In 173 test designs the innermost atoms alone moved the mean by at most about 0.25 eV.", "bulk_HSE06_and_r2SCAN_edges_seconds_on_16_CPUs": 103, "crystals": ["ZrO₂ is indexed in P21/c, with a = 5.131 Å, b = 5.232 Å, c = 5.290 Å, β = 99.2°, as DFT relaxed it.", "CuZn is indexed in Pm-3m, with a = 2.906 Å, as DFT relaxed it. It started from the Crystallography Open Database's entry 9008814, which PET-MAD relaxed first."], "structure_relaxed_by_PET_MAD": {"cell_angstrom": [[5.131, 0.0, 0.0], [0.0, 20.929, 0.0], [0.0, 0.0, 29.195]], "elements": ["O", "O", "O", "O", "O", "O", "O", "O", "Zr", "Zr", "Zr", "Zr", "Zr", "Zr", "Zr", "Zr", "O", "O", "O", "O", "O", "O", "O", "O", "O", "O", "O", "O", "O", "O", "O", "O", "Zr", "Zr", "Zr", "Zr", "Zr", "Zr", "Zr", "Zr", "O", "O", "O", "O", "O", "O", "O", "O", "O", "O", "O", "O", "O", "O", "O", "O", "Zr", "Zr", "Zr", "Zr", "Zr", "Zr", "Zr", "Zr", "O", "O", "O", "O", "O", "O", "O", "O", "O", "O", "O", "O", "O", "O", "O", "O", "Zr", "Zr", "Zr", "Zr", "Zr", "Zr", "Zr", "Zr", "O", "O", "O", "O", "O", "O", "O", "O", "Zn", "Zn", "Zn", "Zn", "Zn", "Zn", "Zn", "Zn", "Zn", "Cu", "Cu", "Cu", "Cu", "Cu", "Cu", "Cu", "Cu", "Cu", "Zn", "Zn", "Zn", "Zn", "Zn", "Zn", "Zn", "Zn", "Zn", "Cu", "Cu", "Cu", "Cu", "Cu", "Cu", "Cu", "Cu", "Cu", "Zn", "Zn", "Zn", "Zn", "Zn", "Zn", "Zn", "Zn", "Zn", "Cu", "Cu", "Cu", "Cu", "Cu", "Cu", "Cu", "Cu", "Cu", "Zn", "Zn", "Zn", "Zn", "Zn", "Zn", "Zn", "Zn", "Zn", "Cu", "Cu", "Cu", "Cu", "Cu", "Cu", "Cu", "Cu", "Cu"], "positions_angstrom": [[1.502, 1.522, 5.5], [1.502, 6.755, 5.5], [1.502, 11.987, 5.5], [1.502, 17.219, 5.5], [3.831, 4.196, 5.853], [3.831, 9.428, 5.853], [3.831, 14.66, 5.853], [3.831, 19.893, 5.853], [0.28, 0.241, 6.418], [0.28, 5.473, 6.418], [0.28, 10.706, 6.418], [0.28, 15.938, 6.418], [2.656, 2.786, 6.655], [2.656, 8.018, 6.655], [2.656, 13.25, 6.655], [2.656, 18.483, 6.655], [4.166, 1.551, 7.164], [4.166, 6.784, 7.164], [4.166, 12.016, 7.164], [4.166, 17.248, 7.164], [1.073, 3.913, 7.59], [1.073, 9.145, 7.59], [1.073, 14.378, 7.59], [1.073, 19.61, 7.59], [1.43, 1.223, 8.071], [1.43, 6.456, 8.071], [1.43, 11.688, 8.071], [1.43, 16.92, 8.071], [3.413, 3.55, 8.598], [3.413, 8.782, 8.598], [3.413, 14.015, 8.598], [3.413, 19.247, 8.598], [5.085, 2.394, 9.004], [5.085, 7.626, 9.004], [5.085, 12.858, 9.004], [5.085, 18.091, 9.004], [2.214, 4.996, 9.369], [2.214, 10.229, 9.369], [2.214, 15.461, 9.369], [2.214, 20.693, 9.369], [3.872, 0.945, 9.763], [3.872, 6.177, 9.763], [3.872, 11.41, 9.763], [3.872, 16.642, 9.763], [0.624, 3.881, 10.402], [0.624, 9.114, 10.402], [0.624, 14.346, 10.402], [0.624, 19.578, 10.402], [1.095, 1.324, 10.743], [1.083, 6.563, 10.728], [1.07, 11.808, 10.766], [1.087, 17.03, 10.752], [3.001, 4.273, 11.266], [2.974, 9.529, 11.287], [2.972, 14.761, 11.304], [2.998, 19.979, 11.257], [4.66, 0.199, 11.646], [4.656, 5.444, 11.636], [4.625, 10.704, 11.666], [4.644, 15.928, 11.672], [1.796, 2.833, 12.024], [1.74, 8.086, 12.021], [1.728, 13.346, 12.058], [1.78, 18.555, 12.032], [3.508, 1.684, 12.44], [3.437, 6.907, 12.397], [3.419, 12.162, 12.466], [3.488, 17.418, 12.444], [0.294, 3.98, 12.977], [0.204, 9.2, 13.0], [0.234, 14.457, 13.026], [0.296, 19.691, 12.981], [0.779, 1.336, 13.518], [0.674, 6.525, 13.462], [0.612, 11.737, 13.534], [0.692, 17.007, 13.514], [2.665, 3.644, 13.902], [2.557, 8.82, 13.925], [2.601, 14.113, 13.995], [2.71, 19.439, 13.883], [4.287, 2.493, 14.282], [4.157, 7.626, 14.267], [4.114, 12.819, 14.37], [4.262, 18.211, 14.311], [1.475, 5.028, 14.66], [1.334, 10.174, 14.708], [1.423, 15.513, 14.757], [1.575, 20.799, 14.728], [3.295, 1.016, 15.213], [3.17, 6.128, 15.135], [3.032, 11.308, 15.16], [3.046, 16.803, 15.131], [0.17, 3.741, 15.542], [0.047, 8.801, 15.594], [0.06, 14.119, 15.588], [0.231, 19.471, 15.504], [3.797, 22.134, 17.231], [5.504, 19.86, 17.439], [7.43, 24.589, 17.595], [4.326, 29.291, 17.438], [5.81, 26.944, 17.563], [7.902, 31.689, 17.269], [4.304, 36.181, 17.272], [5.953, 33.932, 17.213], [7.96, 38.395, 17.135], [6.398, 22.14, 17.598], [2.891, 19.871, 17.676], [4.858, 24.455, 17.476], [6.933, 29.382, 17.558], [3.164, 26.992, 17.229], [5.383, 31.651, 17.56], [6.906, 36.215, 17.708], [3.267, 34.034, 17.755], [5.457, 38.283, 17.491], [5.768, 23.414, 19.594], [7.347, 21.051, 19.662], [4.041, 25.754, 19.456], [5.874, 30.384, 19.619], [7.563, 28.009, 19.526], [4.226, 32.686, 19.573], [5.827, 37.308, 19.689], [7.573, 35.051, 19.734], [4.196, 39.628, 19.484], [4.743, 21.118, 19.464], [6.734, 39.561, 19.43], [3.234, 23.332, 19.496], [4.977, 28.08, 19.587], [6.594, 25.726, 19.65], [3.322, 30.394, 19.483], [5.046, 35.004, 19.436], [6.806, 32.714, 19.505], [3.285, 37.356, 19.506], [4.084, 22.208, 21.64], [5.794, 19.883, 21.64], [7.504, 24.534, 21.64], [4.084, 29.185, 21.64], [5.794, 26.86, 21.64], [7.504, 31.51, 21.64], [4.084, 36.162, 21.64], [5.794, 33.836, 21.64], [7.504, 38.487, 21.64], [6.649, 22.208, 21.64], [3.229, 19.883, 21.64], [4.939, 24.534, 21.64], [6.649, 29.185, 21.64], [3.229, 26.859, 21.64], [4.939, 31.51, 21.64], [6.649, 36.161, 21.64], [3.229, 33.836, 21.64], [4.939, 38.487, 21.64], [5.794, 23.371, 23.695], [7.504, 21.046, 23.695], [4.084, 25.697, 23.695], [5.794, 30.348, 23.695], [7.504, 28.022, 23.695], [4.084, 32.673, 23.695], [5.794, 37.324, 23.695], [7.504, 34.999, 23.695], [4.084, 39.65, 23.695], [4.939, 21.046, 23.695], [6.649, 39.65, 23.695], [3.229, 23.371, 23.695], [4.939, 28.022, 23.695], [6.649, 25.697, 23.695], [3.229, 30.348, 23.695], [4.939, 34.999, 23.695], [6.649, 32.673, 23.695], [3.229, 37.324, 23.695]]}, "structure_relaxed_by_DFT": {"cell_angstrom": [[5.131, 0.0, 0.0], [0.0, 20.929, 0.0], [0.0, 0.0, 29.195]], "elements": ["O", "O", "O", "O", "O", "O", "O", "O", "Zr", "Zr", "Zr", "Zr", "Zr", "Zr", "Zr", "Zr", "O", "O", "O", "O", "O", "O", "O", "O", "O", "O", "O", "O", "O", "O", "O", "O", "Zr", "Zr", "Zr", "Zr", "Zr", "Zr", "Zr", "Zr", "O", "O", "O", "O", "O", "O", "O", "O", "O", "O", "O", "O", "O", "O", "O", "O", "Zr", "Zr", "Zr", "Zr", "Zr", "Zr", "Zr", "Zr", "O", "O", "O", "O", "O", "O", "O", "O", "O", "O", "O", "O", "O", "O", "O", "O", "Zr", "Zr", "Zr", "Zr", "Zr", "Zr", "Zr", "Zr", "O", "O", "O", "O", "O", "O", "O", "O", "Zn", "Zn", "Zn", "Zn", "Zn", "Zn", "Zn", "Zn", "Zn", "Cu", "Cu", "Cu", "Cu", "Cu", "Cu", "Cu", "Cu", "Cu", "Zn", "Zn", "Zn", "Zn", "Zn", "Zn", "Zn", "Zn", "Zn", "Cu", "Cu", "Cu", "Cu", "Cu", "Cu", "Cu", "Cu", "Cu", "Zn", "Zn", "Zn", "Zn", "Zn", "Zn", "Zn", "Zn", "Zn", "Cu", "Cu", "Cu", "Cu", "Cu", "Cu", "Cu", "Cu", "Cu", "Zn", "Zn", "Zn", "Zn", "Zn", "Zn", "Zn", "Zn", "Zn", "Cu", "Cu", "Cu", "Cu", "Cu", "Cu", "Cu", "Cu", "Cu"], "positions_angstrom": [[1.502, 1.522, 5.5], [1.502, 6.755, 5.5], [1.502, 11.987, 5.5], [1.502, 17.219, 5.5], [3.831, 4.196, 5.853], [3.831, 9.428, 5.853], [3.831, 14.66, 5.853], [3.831, 19.893, 5.853], [0.28, 0.241, 6.418], [0.28, 5.473, 6.418], [0.28, 10.706, 6.418], [0.28, 15.938, 6.418], [2.656, 2.786, 6.655], [2.656, 8.018, 6.655], [2.656, 13.25, 6.655], [2.656, 18.483, 6.655], [4.166, 1.551, 7.164], [4.166, 6.784, 7.164], [4.166, 12.016, 7.164], [4.166, 17.248, 7.164], [1.073, 3.913, 7.59], [1.073, 9.145, 7.59], [1.073, 14.378, 7.59], [1.073, 19.61, 7.59], [1.43, 1.223, 8.071], [1.43, 6.456, 8.071], [1.43, 11.688, 8.071], [1.43, 16.92, 8.071], [3.413, 3.55, 8.598], [3.413, 8.782, 8.598], [3.413, 14.015, 8.598], [3.413, 19.247, 8.598], [5.085, 2.394, 9.004], [5.085, 7.626, 9.004], [5.085, 12.858, 9.004], [5.085, 18.091, 9.004], [2.214, 4.996, 9.369], [2.214, 10.229, 9.369], [2.214, 15.461, 9.369], [2.214, 20.693, 9.369], [3.872, 0.945, 9.763], [3.872, 6.177, 9.763], [3.872, 11.41, 9.763], [3.872, 16.642, 9.763], [0.624, 3.881, 10.402], [0.624, 9.114, 10.402], [0.624, 14.346, 10.402], [0.624, 19.578, 10.402], [1.088, 1.331, 10.711], [1.08, 6.568, 10.698], [1.068, 11.812, 10.73], [1.082, 17.036, 10.72], [2.993, 4.29, 11.254], [2.97, 9.539, 11.272], [2.973, 14.765, 11.282], [2.993, 19.987, 11.244], [4.657, 0.214, 11.662], [4.653, 5.458, 11.651], [4.626, 10.711, 11.675], [4.643, 15.937, 11.682], [1.787, 2.841, 12.034], [1.743, 8.086, 12.033], [1.735, 13.342, 12.064], [1.778, 18.558, 12.045], [3.494, 1.697, 12.404], [3.441, 6.93, 12.367], [3.417, 12.163, 12.44], [3.478, 17.422, 12.414], [0.274, 3.996, 12.957], [0.201, 9.217, 12.98], [0.24, 14.474, 13.001], [0.286, 19.704, 12.968], [0.758, 1.342, 13.463], [0.677, 6.547, 13.418], [0.617, 11.762, 13.48], [0.679, 17.021, 13.468], [2.638, 3.626, 13.898], [2.549, 8.805, 13.922], [2.603, 14.103, 13.959], [2.701, 19.427, 13.872], [4.27, 2.5, 14.284], [4.163, 7.638, 14.28], [4.122, 12.822, 14.376], [4.254, 18.206, 14.322], [1.464, 5.05, 14.65], [1.33, 10.197, 14.685], [1.422, 15.511, 14.718], [1.554, 20.802, 14.703], [3.299, 0.981, 15.157], [3.2, 6.087, 15.065], [3.022, 11.309, 15.12], [3.015, 16.799, 15.083], [0.174, 3.727, 15.508], [0.019, 8.846, 15.572], [0.044, 14.145, 15.556], [0.244, 19.448, 15.493], [3.862, 22.142, 17.193], [5.597, 19.878, 17.417], [7.45, 24.586, 17.549], [4.304, 29.265, 17.432], [5.831, 26.942, 17.483], [7.898, 31.674, 17.238], [4.272, 36.192, 17.176], [5.937, 33.918, 17.234], [7.889, 38.416, 17.128], [6.452, 22.162, 17.526], [2.979, 19.898, 17.635], [4.874, 24.452, 17.434], [6.911, 29.352, 17.517], [3.194, 26.961, 17.154], [5.378, 31.627, 17.464], [6.884, 36.214, 17.643], [3.268, 34.038, 17.702], [5.375, 38.294, 17.491], [5.788, 23.407, 19.531], [7.342, 21.043, 19.609], [4.04, 25.764, 19.38], [5.842, 30.382, 19.545], [7.609, 27.996, 19.459], [4.245, 32.677, 19.487], [5.859, 37.304, 19.644], [7.534, 35.04, 19.671], [4.229, 39.618, 19.43], [4.739, 21.114, 19.408], [6.78, 39.541, 19.338], [3.242, 23.327, 19.435], [5.042, 28.065, 19.54], [6.589, 25.727, 19.592], [3.284, 30.4, 19.448], [4.996, 35.028, 19.391], [6.824, 32.685, 19.456], [3.321, 37.332, 19.428], [4.089, 22.204, 21.583], [5.8, 19.879, 21.583], [7.51, 24.53, 21.583], [4.089, 29.181, 21.583], [5.8, 26.855, 21.583], [7.51, 31.506, 21.583], [4.089, 36.157, 21.583], [5.8, 33.832, 21.583], [7.51, 38.483, 21.583], [6.655, 22.204, 21.583], [3.234, 19.879, 21.583], [4.944, 24.53, 21.583], [6.655, 29.181, 21.583], [3.234, 26.855, 21.583], [4.944, 31.506, 21.583], [6.655, 36.157, 21.583], [3.234, 33.832, 21.583], [4.944, 38.483, 21.583], [5.8, 23.367, 23.638], [7.51, 21.042, 23.638], [4.089, 25.692, 23.638], [5.8, 30.344, 23.638], [7.51, 28.018, 23.638], [4.089, 32.669, 23.638], [5.8, 37.32, 23.638], [7.51, 34.994, 23.638], [4.089, 39.646, 23.638], [4.944, 21.042, 23.638], [6.655, 39.646, 23.638], [3.234, 23.367, 23.638], [4.944, 28.018, 23.638], [6.655, 25.692, 23.638], [3.234, 30.344, 23.638], [4.944, 34.994, 23.638], [6.655, 32.669, 23.638], [3.234, 37.32, 23.638]]}, "run_times": ["search of a film's placings with PET-MAD (168 atoms): 254 s on 16 vCPUs (AMD EPYC).", "r²SCAN+rVV10 relaxation of a slab, 5 runs (72 to 168 atoms): 34 to 507 s each on 16 vCPUs (AMD EPYC).", "r²SCAN+rVV10 levels of a slab (168 atoms): 227 s on 16 vCPUs (AMD EPYC)."]}